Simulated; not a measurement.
{"formula": "TlPdTe", "space_group": "C2/m", "property": "orbital make-up of the electronic states", "method": {"name": "r²SCAN+rVV10, with Löwdin's projections of the states", "program": "our DFT code", "known_error": "In our tests on 61 crystals, our DFT code and VASP agreed within 0.05 eV on a centre and 1 point on a share nine times in ten, but another choice of orbitals often changes a share by 10 to 60% of itself, and typically moves a centre by 0.1 eV, or by 0.3 for an early metal's d and 0.7 for a metal's p."}, "notes": ["Our DFT code projects the states on free atoms' orbitals, made orthogonal by Löwdin's method, and our own script averages over energy, so counts and shares are approximate.", "A shell's centre is the mean energy of the middle 80% of its filled states, over all its element's atoms, and its marks are the means around their 10% and 90% points. Its count includes its share of the bonds, so a formally empty shell has one too.", "Energies are from the Fermi level, and states are counted down to −12 eV, or −17 for Tl 6s, Tl 6p, Te 5s and Te 5p. A shell may have gaps between its marks, so its centre is a mean and needn't be a level. Weight in a distant band can pull a mark far out, and the centre too.", "Densities of states are of both spins, and are converged to about 5%, except beside narrow peaks and in dips. Those at the Fermi level are averaged over about 0.1 eV, so beside a steep edge they take in its tail.", "The rest of the states lies in shells that aren't named, such as most elements' outer s, or in no orbital, as between the atoms. Most metals' empty p shells aren't projected on, so their neighbours' counts and shares take in part of that weight.", "These states are calculated without spin–orbit coupling, which would split Te 5p and Tl 6p."], "values": {"filled_shells": {"Tl 6s": {"electrons_per_atom": 1.7, "centre_eV": -5.78, "lower_mark_eV": -7.5, "upper_mark_eV": -1.3}, "Tl 6p": {"electrons_per_atom": 1.3, "centre_eV": null, "lower_mark_eV": null, "upper_mark_eV": -0.9}, "Pd 4d": {"electrons_per_atom": 9.3, "centre_eV": -3.1, "lower_mark_eV": -4.9, "upper_mark_eV": -1.7}, "Te 5s": {"electrons_per_atom": 1.8, "centre_eV": -11.53, "lower_mark_eV": -12.4, "upper_mark_eV": -7.0}, "Te 5p": {"electrons_per_atom": 4.2, "centre_eV": -3.02, "lower_mark_eV": -5.4, "upper_mark_eV": -1.0}}, "states_at_the_fermi_level_per_eV_per_atom": 0.27, "mean_states_per_eV_per_atom_in_ranges_from_the_fermi_level": {"−1.5 to 0 eV": 0.52, "−0.3 to 0 eV": 0.24, "0 to 0.3 eV": 0.27, "0 to 1.5 eV": 0.36}, "shares_at_the_fermi_level_percent": {"Te 5p": 33, "Tl 6p": 32, "Pd 4d": 17, "Tl 6s": 11, "Te 5s": 2, "the rest": 4}, "states_at_the_fermi_level_per_eV_per_atom_of_its_element": {"Tl 6s": 0.094, "Tl 6p": 0.27, "Pd 4d": 0.14, "Te 5s": 0.018, "Te 5p": 0.27}}, "structure": {"cell": {"a": 12.565, "b": 4.007, "c": 6.404, "beta": 95.55}, "sites": [["Tl", "4i", 0.1453, 0, 0.3789], ["Pd", "2a", 0, 0, 0], ["Pd", "2d", 0, 0.5, 0.5], ["Te", "4i", 0.3859, 0, 0.1353]], "relaxed_in": "r²SCAN+rVV10", "starting_structure": "a calculated one from the Alexandria database"}, "ground_state": {"method": "r²SCAN+rVV10", "program": "our DFT code", "energy_above_hull_meV_per_atom": 30, "magnetic_order": "none"}, "notes_on_the_results": {"notes": ["Part of Tl 6p lies far down, among the s bands, which pull its lower mark down to −9.4 eV, and can pull its centre too, which comes out at −3.49 eV, so neither is given as a value.", "Within 1.5 eV of the Fermi level the density of states, per eV and atom and averaged over about 0.1 eV, is highest (1.15) at −1.35 eV. Within 1.5 eV of the Fermi level it is lowest (0.18) at −0.45 eV.", "The remaining notes are on the crystal's structure and ground state.", "The crystal lies 30 meV per atom above another structure of this formula, one from Alexandria in space group C2/m too, with much the same sites but 4% smaller in volume."]}, "run_times": {"this_property": ["Our DFT code, r²SCAN+rVV10 single point with density of states (6 atoms, 486 k-points, 3,179-point k-mesh for the density of states): 52 s on 16 vCPUs (Intel Xeon)."]}}